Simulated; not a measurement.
{"formula": "Mn4In4Se5S5", "space_group": "Cm", "property": "magnetic ground state among collinear orders", "method": {"name": "r²SCAN+rVV10", "program": "dft", "known_error": "On insulators without a U in our tests, it told rightly whether a magnet has a net moment or is an antiferromagnet in 124 of 135, missed measured ordered moments by 0.4 μB on average, and gave an order to 9 of 22 that really have none. Its competing phases and elements may have used any of our builds. Put on one zero, their energies agreed within 0.13 meV per atom in nine of ten, but about one magnetic run in fifty ended in another state."}, "notes": ["The moments are spins alone, and a site's is that within a sphere whose radius is about 0.4 of its atom's shortest bond.", "A label such as Mn1 counts that element's sites, in the structure's order.", "Without a U, the gap in r²SCAN+rVV10 of a compound with moments on an open d shell can be several times too narrow."], "caution": "Some of these results are doubtful; see the notes after them.", "values": {"magnetic_order": "ferrimagnetic", "kind_of_order_is_decided_in_this_method": true, "net_moment_μB_per_formula_unit": 0.0, "site_moments_μB": {"Mn1": 4.37, "Mn2": -4.36, "Mn3": 4.36, "Mn4": -4.34, "Se1": -0.05, "S2": 0.06, "S4": -0.06, "S5": 0.06}, "list_of_orders": [{"order": "the ground state's order (spins opposed in all of the Mn3–Mn4 pairs at 3.67 Å, all of the Mn2–Mn3 pairs at 3.69 Å, all of the Mn1–Mn2 pairs at 5.36 Å, all of the Mn3–Mn4 pairs at 5.37 Å, all of the Mn1–Mn2 pairs at 5.40 Å and all of the Mn2–Mn3 pairs at 13.32 Å)", "energy_meV_per_magnetic_atom": -40}, {"order": "spins opposed in all of the Mn3–Mn4 pairs at 3.67 Å, all of the Mn2–Mn3 pairs at 3.69 Å, all of the Mn1–Mn2 pairs at 5.36 Å, all of the Mn3–Mn4 pairs at 5.37 Å, all of the Mn1–Mn2 pairs at 5.40 Å and none of the Mn2–Mn3 pairs at 13.32 Å", "energy_meV_per_magnetic_atom": -40}, {"order": "spins opposed in all of the Mn3–Mn4 pairs at 3.67 Å, none of the Mn2–Mn3 pairs at 3.69 Å, all of the Mn1–Mn2 pairs at 5.36 Å, all of the Mn3–Mn4 pairs at 5.37 Å, all of the Mn1–Mn2 pairs at 5.40 Å and none of the Mn2–Mn3 pairs at 13.32 Å", "energy_meV_per_magnetic_atom": -37}, {"order": "parallel spins", "energy_meV_per_magnetic_atom": 0}]}, "structure": {"cell": {"a": 32.745, "b": 3.914, "c": 6.778, "beta": 101.95}, "sites": [["Mn", "2a", 0, 0, 0], ["Mn", "2a", 0.0892, 0, 0.7508], ["Mn", "2a", 0.4994, 0, 0.5045], ["Mn", "2a", 0.5883, 0, 0.2667], ["In", "2a", 0.2081, 0, 0.2109], ["In", "2a", 0.387, 0, 0.0559], ["In", "2a", 0.7037, 0, 0.704], ["In", "2a", 0.8859, 0, 0.5551], ["Se", "2a", 0.1304, 0, 0.1333], ["Se", "2a", 0.2455, 0, 0.9079], ["Se", "2a", 0.3457, 0, 0.3467], ["Se", "2a", 0.7476, 0, 0.4221], ["Se", "2a", 0.8461, 0, 0.85], ["S", "2a", 0.0444, 0, 0.381], ["S", "2a", 0.4614, 0, 0.1307], ["S", "2a", 0.5445, 0, 0.8784], ["S", "2a", 0.6291, 0, 0.6322], ["S", "2a", 0.9605, 0, 0.6296]], "relaxed_in": "r²SCAN+rVV10", "starting_structure": "a calculated one from the Materials Project"}, "ground_state": {"method": "r²SCAN+rVV10", "program": "dft", "energy_above_hull_meV_per_atom": 46}, "notes_on_the_results": {"notes": ["By their coarse meshes of k-points, the list's energies can be several meV off.", "Its opposed Mn moments are equal, as in an antiferromagnet, and it counts as ferrimagnetic only because no symmetry relates their sites. Spins are opposed in all of the Mn3–Mn4 pairs at 3.61 Å and in all of the Mn2–Mn3 pairs at 3.64 Å. The pairs that S bridges at over 140° are Mn–S–Mn at 5.32 to 5.38 Å (178 to 179°), all opposed.", "This is the lowest state found from 35 collinear starts. The list's distances and energies, per Mn, are from rougher runs with fewer k-points, on the structure relaxed from parallel spins. With the two compared states relaxed and with the full k-points, this state lies 43 meV per Mn below parallel spins. The list leaves out further states, from −37 up."]}}